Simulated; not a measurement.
{"formula": "YPu2F11", "space_group": "Ibam", "property": "Bader charges", "method": {"name": "r²SCAN+U (U = 1 eV on Pu), with Bader's analysis of the density", "program": "our DFT code", "known_error": "In our tests on over 100 crystals, our DFT code's and VASP's mean charges of an element differed by 0.01 e in the median, and by about 0.3 e at most, in perchlorates, where our DFT code's match a calculation with all the electrons."}, "notes": ["A Bader charge is not an oxidation state: in a salt it's usually smaller, and in an alloy it also counts how the atoms share the space.", "Our own script averages the atoms' charges, and gives any maximum of the density on a bond between two like atoms of a non-metal or metalloid to those atoms.", "The values leave out spin–orbit coupling.", "The remaining notes are on the crystal's structure and ground state.", "With spin–orbit coupling a gap in r²SCAN+U is usually too narrow, so it needn't be nearer the real one than the gap without.", "r²SCAN+U can choose the wrong magnetic order, or give one to a crystal that really has none."], "caution": "The crystal's structure or ground state is in some doubt; see the notes after the results.", "structure": {"cell": {"a": 8.279, "b": 10.418, "c": 10.767}, "sites": [["Y", "4a", 0, 0, 0.25], ["Pu", "8j", 0.147, 0.318, 0], ["F", "4d", 0.5, 0, 0], ["F", "8j", 0.128, 0.7118, 0], ["F", "16k", 0.0897, 0.1724, 0.1404], ["F", "16k", 0.218, 0.0692, 0.3629]], "relaxed_in": "r²SCAN+U (U = 1 eV on Pu)", "starting_structure": "a calculated one from the Alexandria database"}, "values": {"mean_charges_e": {"Y": 2.46, "Pu": 2.84, "F": -0.74}, "mean_basin_volumes_Å3": {"Y": 11.9, "Pu": 15.8, "F": 15.4}}, "ground_state": {"method": "r²SCAN+U", "program": "our DFT code", "energy_above_hull_meV_per_atom": 48, "magnetic_order": "antiferromagnetic"}, "notes_on_the_results": {"notes": ["The basins leave out 8% of the cell, where the density is under 0.001 electrons per bohr³.", "The remaining notes are on the crystal's structure and ground state.", "The ground state's moments on plutonium are the spins alone, without the orbital moments that spin–orbit coupling brings. The real moments on plutonium, and their order, may be quite different, or they may vanish."]}, "run_times": {"this_property": ["Our DFT code, r²SCAN+U single point with Bader charges (28 atoms, 96 k-points, spin-polarised): 2.2 min on 16 vCPUs (Intel Xeon)."]}}